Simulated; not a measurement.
{"formula": "Pb2TeO5", "space_group": "C2/c", "property": "band gap under pressure", "method": {"name": "r²SCAN, from cells of slightly less and more volume with the shape and atoms relaxed, at 0 K", "program": "dft", "known_error": "In our tests of r²SCAN on nine mostly stiff crystals without moments, the gap's dE/d ln V was on average 1.0 eV from the measured one and its dE/dP 7 meV per GPa, though a soft crystal's error per GPa can be many times that."}, "notes": ["The slopes leave out spin–orbit coupling, which can change them.", "The remaining notes are on the crystal's structure and ground state.", "The gap in r²SCAN is typically 20 to 30% too narrow, by our tests.", "With spin–orbit coupling a gap in r²SCAN is usually too narrow, so it needn't be nearer the real one than the gap without."], "caution": "Some of these results are doubtful; see the notes after them.", "structure": {"cell": {"a": 13.125, "b": 5.761, "c": 7.564, "beta": 123.87}, "sites": [["Pb", "8f", 0.1587, 0.4907, 0.0026], ["Te", "4a", 0, 0, 0], ["O", "4e", 0, 0.1247, 0.25], ["O", "8f", 0.0553, 0.2978, 0.6282], ["O", "8f", 0.165, 0.1102, 0.1304]], "relaxed_in": "r²SCAN", "starting_structure": "a measured one from the Crystallography Open Database"}, "values": {"gap_slope_with_pressure_meV_per_GPa": 2.8, "gap_slope_with_log_volume_eV": -0.22, "least_direct_gap_slope_with_log_volume_eV": -0.23, "hydrostatic_bulk_modulus_GPa": 78.1}, "ground_state": {"method": "r²SCAN", "program": "dft", "energy_above_hull_meV_per_atom": 0, "band_gap_eV": 2.7, "band_gap_with_spin_orbit_eV": 2.57, "magnetic_order": "none"}, "notes_on_the_results": {"notes": ["With 2% less and more volume (steps of 0.02 in ln V), and the shape and atoms relaxed, the pressure changes by +1.66 and −1.46 GPa, which is a bulk modulus of 78.1 GPa. Each 1% of volume changes a by 0.46%, b by 0.38% and c by 0.25%, and the angles too.", "The r²SCAN gap changes by +2 meV when squeezed and by −6 meV when stretched, so dE/d ln V is −0.22 eV and dE/dP is 2.8 meV per GPa. The two sides differ, so that slope is rough.", "The least direct gap changes by +3 meV when squeezed and by −6 meV when stretched, so its dE/d ln V is −0.23 eV and its dE/dP is 3.0 meV per GPa. The two sides differ, so that slope is rough.", "A slope of under 1 eV in the volume is within the method's error, so even its sign is unsure."]}, "run_times": {"this_property": ["r²SCAN relaxation in a fixed cell, 9 runs (16 atoms, 160 k-points): from 12 s (2 steps) to 29 s (5 steps) on 16 vCPUs (AMD EPYC), summing to 3.0 min.", "r²SCAN single point with band energies, 3 runs (16 atoms): from 7 s (36 k-points, bands at 54 k-points) to 11 s (45 k-points, bands at 63 k-points) on 16 vCPUs (AMD EPYC), summing to 26 s.", "Together these used 54 vCPU-minutes."]}}